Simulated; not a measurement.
{"title": "H• breaking the last Si–N back bond of (*N)SiF₃, from the Si side, on β-Si₃N₄(0001) with 6.0 F and 6.0 NH per nm² (after 2 HF)", "sort": "a radical's attack on the last back bond", "process": "chemical etching, by neutral molecules or atoms in a vacuum, with no ions, light or solvent", "equation": "(*N)SiF₃ + H(g) → *N• + SiHF₃(g)", "notation": "A star marks an atom that is bound to the rest of the solid, a dot a dangling bond, and (g) one molecule or atom in the gas.", "surface": "β-Si₃N₄(0001) with 6.0 F and 6.0 NH per nm². The surface had already been through (*N)₂(*NH)SiF + HF(g) → (*N)₂SiF₂···*NH₂. Then came (*N)₂SiF₂ + HF(g) → (*N)SiF₃ + *NH. Each earlier step gave the lowest such product that a search found, whatever its barrier.", "molecules": ["H, hydrogen atom"], "series": [{"series": "A radical breaks one of a surface atom's bonds (the surface: β-Si₃N₄(0001) with 6.0 F and 6.0 NH per nm²; the site: 1; the bond: to *N (a back bond); the atom's end groups: F₃; the atom's bonds to the solid: 1; the atom that the radical attacks: the reacting one; the earlier steps: 2 × HF)", "what_changes": "the etchant", "here": "H"}, {"series": "A radical breaks one of a surface atom's bonds (the etchant: H; the surface: β-Si₃N₄(0001) with 6.0 F and 6.0 NH per nm²; the site: 1; the bond: to *N (a back bond); the atom's end groups: F₃; the atom's bonds to the solid: 1; the earlier steps: 2 × HF)", "what_changes": "the atom that the radical attacks", "here": "the reacting one"}, {"series": "A radical breaks one of a surface atom's bonds (the etchant: H; the atom's end groups: F₃; the atom's bonds to the solid: 1; the atom that the radical attacks: the reacting one; the earlier steps: 2 × HF; the kind of bond: one to the solid)", "what_changes": "the surface and its site", "here": "β-Si₃N₄(0001) with 6.0 F and 6.0 NH per nm²; site 1; (*N)SiF₃; bond to *N (a back bond)"}, {"series": "A radical breaks one of a surface atom's bonds (the etchant: H; the surface: β-Si₃N₄(0001) with 6.0 F and 6.0 NH per nm²; the site: 1; the atom's end groups at first: F; the atom that the radical attacks: the reacting one; the kind of bond: one to the solid; the earlier steps' gas: HF)", "what_changes": "the number of earlier steps on that atom", "here": "2, (*N)SiF₃, bond to *N (a back bond)"}], "method": {"slab": "The slab was cut from the bulk crystal, with five atomic planes. Its lowest layers are held at the bulk's places, and their cut bonds are capped with H. Its top was annealed with the learned potential PET-MAD-S 1.6, and r²SCAN+rVV10 then chose among several forms. For this record DFT relaxed all but the 60 held atoms of the slab's 145 (Si₄₅N₆₀H₂₉F₁₁), in a periodic cell of 13.16 by 13.16 Å at 120° (1.50 nm²) that is 25 Å high. The cell's sides and the held atoms' places were set beforehand, with our DFT code, another plane-wave PAW code.", "dft": "Plane-wave PAW DFT in VASP 6.6.1, with a cutoff of 500 eV, the Γ point alone, Gaussian smearing of 0.01 eV and a dipole correction. Each gas is one molecule in a box, at the same cutoff. The PAW datasets are VASP's F_GW_new, H_GW, N_GW_new and Si, whose projectors are applied in real space on slabs. Structures were converged on r²SCAN+rVV10's own forces, to 0.03 eV/Å unless a doubt says otherwise, by our optimiser, in which a learned potential only chooses the next point. Each energy is then a single point from a fresh start, with its total moment held at a whole number. Where a closed shell on a slab had orbitals that polarise easily, or a narrow gap, a start with opposed moments was tried too, and a triplet if that won, if the gap was narrow or, in r²SCAN+rVV10, if one atom had filled and empty levels close together. A molecule with a small gap was tried at other total moments. Other methods began from r²SCAN+rVV10's moments, and on a slab kept an open shell's total. The lowest state is given, and that search can miss a lower one. The values in HSE06-D3(BJ), rev-vdW-DF2 and RPBE are such single points on r²SCAN+rVV10's structures, and not those methods' own minima or saddles. RPBE has no dispersion term, so can put a state that dispersion binds, as it does a large adsorbed molecule, far too high. Short launches in RPBE start each run, seed its spins, and print the charges of r²SCAN+rVV10's orbitals, which they then hold still. Their energies and forces, of which VASP can warn, aren't used. HSE06's exact exchange is on VASP's coarser grid (PRECFOCK = Fast), which by an estimate puts about 1% of such cases off by 0.02 to 0.05 eV, or over 10% of a small value.", "search": "Paths were searched with the potential PET-MAD (PET-MAD-S 1.6, learned from r²SCAN without spin), with D3(BJ) added. From 1 choice of reacting atoms it relaxed 104 poses with the bonds half made, tried to climb from 11 of them to saddles, and drove the bonds from 10 other starts, and found 6 paths, repeats included. 3 of the lowest paths were then tried in DFT. The record gives one that runs downhill from the gas if there is one, and otherwise the lowest, preferring those without side reactions. Each saddle has a negative curvature in DFT, and was followed down on both sides. A lower path, or another reaction altogether, may exist. Any barrier between the gas and the path's start wasn't searched for in DFT. Beside those counts, a second search from 28 new starts, with another learned potential, offered DFT two further paths. The path that is given came from it. Paths that begin after some other reaction were refused. The lowest product was also sought by a second search, from new starts. In a further try DFT led the etchant to the bond along 5 open lines, which PET-MAD had helped to choose. On a line, one of the etchant's atoms was held near points 0.2 Å apart while the rest relaxed roughly, and was then let go. Saddles were sought freely from the humps of any line that ended as asked. Of 5 starts, none gave the step's new bonds with no other change, and none took the etchant to another atom or bond.", "clusters": "A value “on a cluster” is the slab's in HSE06-D3(BJ), plus the named method's less HSE06-D3(BJ)'s on H7F3NSi3, which is cut from each structure around the reacting atoms, with H on its 6 cut bonds. A gas is its own cluster. Those runs are PySCF's, all-electron and scalar-relativistic (X2C), with density fitting and no counterpoise correction. The functionals are in x2c-TZVPPall with added diffuse functions, and the VV10 and rVV10 terms are evaluated on densities that were converged without them. CCSD(T) is on restricted Hartree–Fock orbitals in x2c-TZVPPall, with a frozen core, and without the empty natural orbitals that MP2 and HSE06 hardly fill. MP2 adds those orbitals and the step to x2c-QZVPPall with diffuse functions, without extrapolating. Whatever the cluster leaves out, such as most of a molecule's binding by dispersion, stays the hybrid's. As a test of the cut, the change from r²SCAN+rVV10 to HSE06-D3(BJ) in the barrier differs by 0.03 eV between cluster and slab, or 3% of that value. In six steps of deposition, ωB97M-V's values on a cluster lay a mean 0.07 eV (6%) from its values on the whole slab in our DFT code, mostly binding more, and 0.19 eV (25%) for one adsorption.", "zero_point_terms": "They are harmonic, from the vibrations of 8 atoms at and around the reacting bonds, with all the others held. DFT's are from central differences of 0.03 Å, which soften the turning of an X–H, so that a free H₂'s or HF's reads up to about 200i cm⁻¹. "}, "known_errors": ["For five abstractions of H from silanes and germane by H or Br atoms in the gas, whose measured activation energies are 0.03 to 0.22 eV, r²SCAN+rVV10 and HSE06-D3(BJ) gave no barrier, and CCSD(T) on r²SCAN+rVV10's paths was 67% too low, so all missed our mark. The highest step of one atom's removal didn't predict the measured activation energies of eight whole etches of Si and SiO₂, and missed our mark. Three of those, all by halogens or their atoms, had a stage for which no path to a stable product was found, and the other five were off by 0.8 eV on average (about 80%). These checks, and any counts of repeated searches, are from calculations in our DFT code, another code. The quickest 26 of 28 steps that were searched afresh in both codes had the same sort of outcome, though in one a search found only a part of the path. Their r²SCAN+rVV10 barriers and other energies differed by a mean 0.018 eV (under 2%), and by at most 0.05 eV but for two reaction energies (0.13 and 0.28 eV), whose searches probably found different products. The other 2 weren't compared.", "In a random 44 steps with a whole barrier, a harder search from another seed moved that by a mean 0.04 eV (3%), and lowered no highest saddle by over 0.05 eV, but in two it found only a barrier 0.3 or 0.5 eV (5 or 48%) higher. Of eight with a partial or stray path, it lowered one by 1.05 eV (75% of those barriers' mean). Of 11 with no barrier, it gave a saddle in one. ", "Energies are electronic ones, extrapolated to no smearing, with no zero-point, thermal or entropy terms and no spin–orbit coupling. They hold for this slab and coverage, and the slab's size wasn't varied for this case.", "A surface that earlier steps prepared may not be in its lowest form. ", "A radical's barrier depends on the side from which it comes, and even a harder search can miss the best side. "], "doubts": ["Semilocal DFT spreads an unpaired electron too widely, which usually lowers a radical's barriers, and can remove them."], "reacting_bonds": {"mechanism_searched": "The radical binds to the reacting Si atom, and the bond parts. An attack on the bond's other atom is another step.", "site_and_mechanism": "directly", "bonds_to_form": ["Si85–H146"], "bonds_to_break": ["Si85–N94"]}, "outcome": "One saddle was found on the path. The step's largest rise is from the path's start to the products apart.", "values": [{"quantity": "barrier", "definition": "The energy of the saddle less that of the path's start.", "eV": {"r²SCAN+rVV10": 0.78, "CCSD(T) on a cluster": 1.17, "HSE06-D3(BJ)": 0.96, "rev-vdW-DF2": 0.52, "RPBE": 0.4, "ωB97M-V on a cluster": 1.04}, "agreement": "The slab's 3 methods with dispersion span 0.44 eV, or 56% of r²SCAN+rVV10's value.", "zero_point_term_to_add_eV": {"r²SCAN+rVV10": 0.11}}, {"quantity": "saddle's energy from the gas", "definition": "The energy of the saddle less that of the reactants apart. It's negative where the saddle lies below the gas's level.", "eV": {"r²SCAN+rVV10": 0.7, "CCSD(T) on a cluster": 1.15, "HSE06-D3(BJ)": 0.93, "rev-vdW-DF2": 0.45, "RPBE": 0.48, "ωB97M-V on a cluster": 1.06}, "agreement": "The slab's 3 methods with dispersion agree on the sign, and span 0.48 eV, or 69% of r²SCAN+rVV10's value. RPBE, without dispersion, has the same sign as r²SCAN+rVV10.", "zero_point_term_to_add_eV": {"r²SCAN+rVV10": 0.15}}, {"quantity": "reverse barrier", "definition": "The energy of the saddle less that of the path's end.", "eV": {"r²SCAN+rVV10": 0.36, "CCSD(T) on a cluster": 0.58, "HSE06-D3(BJ)": 0.42, "rev-vdW-DF2": 0.38, "RPBE": 0.68, "ωB97M-V on a cluster": 0.52}, "agreement": "The slab's 3 methods with dispersion span 0.06 eV, or 17% of r²SCAN+rVV10's value.", "zero_point_term_to_add_eV": {"r²SCAN+rVV10": -0.02}}, {"quantity": "largest rise", "definition": "Each method's own largest rise from one state to a later one, between the reactants and the products, among the states that it calculated. In r²SCAN+rVV10 it's from the path's start to the products apart.", "eV": {"r²SCAN+rVV10": 0.85, "CCSD(T) on a cluster": 1.17, "HSE06-D3(BJ)": 0.96, "rev-vdW-DF2": 0.52, "RPBE": 0.48, "ωB97M-V on a cluster": 1.06}, "agreement": "The slab's 3 methods with dispersion span 0.44 eV, or 52% of r²SCAN+rVV10's value.", "zero_point_term_to_add_eV": {"r²SCAN+rVV10": 0.12}}, {"quantity": "adsorption energy", "definition": "The energy of the path's start less that of the reactants apart. It's negative where the gas binds, before it reacts. Only places near the reacting sites were searched.", "eV": {"r²SCAN+rVV10": -0.08, "CCSD(T) on a cluster": -0.02, "HSE06-D3(BJ)": -0.03, "rev-vdW-DF2": -0.07, "RPBE": 0.08, "ωB97M-V on a cluster": 0.02}, "agreement": "The slab's 3 methods with dispersion agree on the sign, and span 0.05 eV. RPBE, without dispersion, has the opposite sign to r²SCAN+rVV10.", "zero_point_term_to_add_eV": {"r²SCAN+rVV10": 0.03}}, {"quantity": "reaction energy", "definition": "The energy of the products apart less that of the reactants apart. It's negative where the step releases energy. The surface after was relaxed from this path's end, and may not be in its lowest form.", "eV": {"r²SCAN+rVV10": 0.76, "CCSD(T) on a cluster": 0.96, "HSE06-D3(BJ)": 0.92, "rev-vdW-DF2": 0.43, "RPBE": -0.26, "ωB97M-V on a cluster": 0.96}, "agreement": "The slab's 3 methods with dispersion agree on the sign, and span 0.49 eV, or 64% of r²SCAN+rVV10's value. RPBE, without dispersion, has the opposite sign to r²SCAN+rVV10.", "zero_point_term_to_add_eV": {"r²SCAN+rVV10": 0.15}}, {"quantity": "reaction energy before anything leaves", "definition": "The energy of the path's end less that of the reactants apart.", "eV": {"r²SCAN+rVV10": 0.34, "CCSD(T) on a cluster": 0.57, "HSE06-D3(BJ)": 0.51, "rev-vdW-DF2": 0.07, "RPBE": -0.2, "ωB97M-V on a cluster": 0.55}, "agreement": "The slab's 3 methods with dispersion agree on the sign, and span 0.44 eV, or 129% of r²SCAN+rVV10's value. RPBE, without dispersion, has the opposite sign to r²SCAN+rVV10.", "zero_point_term_to_add_eV": {"r²SCAN+rVV10": 0.17}}, {"quantity": "desorption energy of what leaves", "definition": "The energy of the products apart less that of the path's end. It includes the surface's relaxation afterwards, and no barrier to it was searched for.", "eV": {"r²SCAN+rVV10": 0.43, "CCSD(T) on a cluster": 0.38, "HSE06-D3(BJ)": 0.41, "rev-vdW-DF2": 0.36, "RPBE": -0.06, "ωB97M-V on a cluster": 0.41}, "agreement": "The slab's 3 methods with dispersion agree on the sign, and span 0.07 eV, or 16% of r²SCAN+rVV10's value. RPBE, without dispersion, has the opposite sign to r²SCAN+rVV10.", "zero_point_term_to_add_eV": {"r²SCAN+rVV10": -0.02}}], "rate_constants": {"about": "log₁₀ of rates in s⁻¹ over one saddle at one site, by harmonic transition-state theory. Each takes its method's energies, and r²SCAN+rVV10's quantum vibrations of the atoms that the zero-point terms cover, with those under 50 cm⁻¹ raised to that. The spread is that of the methods with dispersion. It isn't the whole error, since tunnelling, other paths, anharmonic motion and the other atoms' entropy are left out. None is given where a barrier is too low for the theory, or from a molecule that the method binds by under 3kT. They haven't been checked against measurements, and aren't rates of growth or etching.", "tables": [{"of": "From the gas over the saddle. It's for a free site and an ideal gas at 1 Torr, and holds while adsorbed molecules mostly desorb again. None is given where they would mostly fill the site.", "rates": [{"celsius": 25, "log10_per_second": {"r²SCAN+rVV10": -8.8, "CCSD(T) on a cluster": -16.5, "HSE06-D3(BJ)": -12.7, "rev-vdW-DF2": -4.7, "RPBE": -5.2, "ωB97M-V on a cluster": -15.0}, "spread_in_decades": 11.8}, {"celsius": 250, "log10_per_second": {"r²SCAN+rVV10": -3.0, "CCSD(T) on a cluster": -7.4, "HSE06-D3(BJ)": -5.2, "rev-vdW-DF2": -0.6, "RPBE": -1.0, "ωB97M-V on a cluster": -6.6}, "spread_in_decades": 6.8}, {"celsius": 600, "log10_per_second": {"r²SCAN+rVV10": 0.0, "CCSD(T) on a cluster": -2.6, "HSE06-D3(BJ)": -1.3, "rev-vdW-DF2": 1.4, "RPBE": 1.3, "ωB97M-V on a cluster": -2.1}, "spread_in_decades": 4.0}]}, {"of": "Backwards from the path's end over the saddle. The molecule can desorb instead, so this doesn't rank gases by how readily they react.", "rates": [{"celsius": 25, "log10_per_second": {"r²SCAN+rVV10": 5.6, "CCSD(T) on a cluster": 2.0, "HSE06-D3(BJ)": 4.7, "rev-vdW-DF2": 5.3, "RPBE": null, "ωB97M-V on a cluster": 3.0}, "spread_in_decades": 3.6}, {"celsius": 250, "log10_per_second": {"r²SCAN+rVV10": 7.9, "CCSD(T) on a cluster": 5.9, "HSE06-D3(BJ)": 7.4, "rev-vdW-DF2": 7.8, "RPBE": null, "ωB97M-V on a cluster": 6.5}, "spread_in_decades": 2.0}, {"celsius": 600, "log10_per_second": {"r²SCAN+rVV10": 9.2, "CCSD(T) on a cluster": 7.9, "HSE06-D3(BJ)": 8.9, "rev-vdW-DF2": 9.1, "RPBE": null, "ωB97M-V on a cluster": 8.3}, "spread_in_decades": 1.3}]}]}, "notes": ["A separate search over sites and conformers found no product of this equation alone that lies more than 0.05 eV below this path's."], "states": {"about": "All of these are r²SCAN+rVV10's, unless a key names another method. An atom's number is its place in the cell, and a bonded neighbour is any atom within about 1.3 times the sum of the covalent radii, which at a saddle can be a mere contact. Energies count from the surface before the step, with any arriving gas far away. An imaginary wavenumber is from DFT's curvature along a direction that the optimiser's model gave, so its size is roughly a lower limit. Stiff vibrations are the harmonic ones above 1300 cm⁻¹, of the atoms around the reacting bonds alone. An atom's moment is that within its Voronoi cell. A slab's gap and edges are those of the whole thin slab at its k-points, surface states and underside included, so they aren't the material's own. Where a molecule has no bound empty level, its LUMO is a state of its box. The dipole is the whole cell's, and is positive where its positive end is on top. Bader's charges are from VASP's smooth valence density, in basins that critic2 found, and in tests lay up to 0.23 e from those of our DFT code (about 6% of Si's, and 10% of H's). ", "in_order": [{"state": "the surface before the step", "is": "a minimum", "lengths_Å": {"Si85–N94": 1.7}, "bonded_neighbours_Å": {"Si85": "F133 1.57, F144 1.58, F142 1.59, N94 1.70", "N94": "Si85 1.70, Si91 1.74, Si88 1.75"}, "bader_charges_e": {"Si85": 3.23, "N94": -2.31}, "gap_eV": {"r²SCAN+rVV10": 4.62, "HSE06-D3(BJ)": 4.99}, "band_edges_from_the_vacuum_eV": {"r²SCAN+rVV10": {"highest_filled": -6.38, "lowest_empty": -1.76}, "HSE06-D3(BJ)": {"highest_filled": -7.04, "lowest_empty": -2.06}}, "dipole_e_Å": -1.03}, {"state": "the arriving gas", "is": "an atom of H", "bonded_neighbours_Å": {"H146": "none"}, "bader_charges_e": {"H146": 0.0}, "moments_muB": {"molecule": 1.0, "H146": 1.0}}, {"state": "the path's start", "is": "a minimum", "energy_eV": -0.08, "lengths_Å": {"Si85–H146": 3.24, "Si85–N94": 1.7}, "bonded_neighbours_Å": {"Si85": "F133 1.57, F144 1.58, F142 1.59, N94 1.70", "N94": "Si85 1.70, Si91 1.74, Si88 1.75", "H146": "none"}, "bader_charges_e": {"Si85": 3.23, "N94": -2.31, "H146": 0.02}, "moments_muB": {"cell": 1.0, "H146": 0.94}, "gap_eV": {"r²SCAN+rVV10": 3.07, "HSE06-D3(BJ)": 4.98}, "dipole_e_Å": -1.02}, {"state": "the saddle", "is": "a saddle", "energy_eV": 0.7, "lengths_Å": {"Si85–H146": 1.55, "Si85–N94": 1.93}, "angles_deg": {"N94–Si85–H146": 73}, "stiff_vibrations_per_cm": [1808], "bonded_neighbours_Å": {"Si85": "H146 1.55, F133 1.59, F144 1.61, F142 1.61, N94 1.93", "N94": "Si91 1.77, Si88 1.78, Si85 1.93", "H146": "Si85 1.55"}, "bader_charges_e": {"Si85": 3.16, "N94": -1.86, "H146": -0.45}, "moments_muB": {"cell": 1.0, "N94": 0.56, "H146": 0.24}, "gap_eV": {"r²SCAN+rVV10": 0.83, "HSE06-D3(BJ)": 1.71}, "dipole_e_Å": -1.42}, {"state": "the path's end", "is": "a minimum", "energy_eV": 0.34, "lengths_Å": {"Si85–H146": 1.45, "Si85–N94": 3.1}, "stiff_vibrations_per_cm": [2385], "bonded_neighbours_Å": {"Si85": "H146 1.45, F133 1.58, F144 1.58, F142 1.58", "N94": "Si91 1.68, Si88 1.70", "H146": "Si85 1.45"}, "bader_charges_e": {"Si85": 3.12, "N94": -1.72, "H146": -0.62}, "moments_muB": {"cell": 1.0, "N94": 0.69, "N104": 0.14}, "gap_eV": {"r²SCAN+rVV10": 1.0, "HSE06-D3(BJ)": 1.95}, "dipole_e_Å": -0.98}, {"state": "the surface after the step", "is": "a minimum", "bonded_neighbours_Å": {"N94": "Si91 1.67, Si88 1.68"}, "bader_charges_e": {"N94": -1.73}, "moments_muB": {"cell": 1.0, "N94": 0.69, "N104": 0.15}, "gap_eV": {"r²SCAN+rVV10": 1.13, "HSE06-D3(BJ)": 2.08}, "band_edges_from_the_vacuum_eV": {"r²SCAN+rVV10": {"highest_filled": -6.18, "lowest_empty": -5.05}, "HSE06-D3(BJ)": {"highest_filled": -6.84, "lowest_empty": -4.76}}, "dipole_e_Å": -0.87}, {"state": "the leaving gas", "is": "a molecule of SiHF₃", "lengths_Å": {"Si85–H146": 1.46}, "stiff_vibrations_per_cm": [2353], "bonded_neighbours_Å": {"Si85": "H146 1.46, F144 1.57, F142 1.57, F133 1.57", "H146": "Si85 1.46"}, "bader_charges_e": {"Si85": 3.13, "H146": -0.63}, "homo_lumo_gap_eV": {"r²SCAN+rVV10": 9.83, "HSE06-D3(BJ)": 10.44}}]}, "structures": {"about": "Positions in Å of the reacting groups and the atoms that hold them, with the vacuum along +z. The minima and saddles are r²SCAN+rVV10's. The slab is periodic in its plane, so two bonded atoms may be printed a cell apart.", "the path's start": "Si85 2.03 2.91 14.82; Si88 3.96 4.07 13.03; Si91 1.16 5.18 13.02; N94 2.28 3.92 13.49; F133 0.73 3.14 15.67; F142 2.05 1.36 14.46; F144 3.25 3.04 15.82; H146 2.45 5.94 15.88", "the saddle": "Si85 2.15 3.49 15.45; Si88 3.95 4.03 13.03; Si91 1.12 5.19 13.03; N94 2.26 3.95 13.58; F133 0.65 2.97 15.53; F142 3.09 2.20 15.21; F144 2.51 3.64 17.02; H146 2.32 5.02 15.37", "the path's end": "Si85 2.14 3.12 16.33; Si88 3.93 4.03 13.00; Si91 1.08 5.14 13.00; N94 2.27 4.01 13.36; F133 0.77 2.58 15.75; F142 3.31 2.29 15.65; F144 2.16 2.71 17.85; H146 2.30 4.56 16.21"}, "notes_on_the_results": {"doubts": ["The crystal's own narrow channels run straight through the slab, to its held back. Its lowest empty level lies at its back."]}, "run_times": ["search for the lowest product with the learned potential PET-MAD and D3(BJ), 4 runs (143 to 146 atoms): 277 to 757 s each on 16 vCPUs (AMD EPYC).", "relaxations with the learned potential PET-MAD and D3(BJ) (145 atoms): 640 s on 8 vCPUs (AMD EPYC).", "search for the step's paths with the learned potential PET-MAD and D3(BJ) (146 atoms): 3,589 s on 16 vCPUs (AMD EPYC).", "starts for a second search with the learned potential PET-MAD and D3(BJ) (146 atoms): 254 s on 8 vCPUs (Intel Xeon).", "searches for saddles and their ends with a learned potential, and not DFT (146 atoms): 18 s on one shared H100.", "single points on a second search's paths with the learned potential PET-MAD and D3(BJ) (146 atoms): 276 s on 4 vCPUs (AMD EPYC).", "first guesses at the step's saddles with the learned potential PET-MAD and D3(BJ) (146 atoms): 513 s on 16 vCPUs (AMD EPYC).", "relaxations with a learned potential, and not DFT (141 atoms): 13 s on one shared H100.", "checks of the proposed structures with the learned potential PET-MAD and D3(BJ) (146 atoms): 98 s on 8 vCPUs (AMD EPYC).", "search for open lines to the bond with the learned potential PET-MAD and D3(BJ) (146 atoms): 646 s on 16 vCPUs (AMD EPYC).", "single points of a molecule or a capped cluster in HSE06-D3(BJ), ωB97M-V, r²SCAN+rVV10, in a triple-zeta basis, in PySCF, 7 runs (1 to 14 atoms): 7 to 222 s each on 8 vCPUs (AMD EPYC, Intel Xeon).", "CCSD(T) of a molecule or a capped cluster in a triple-zeta basis, with MP2 in a quadruple-zeta one, in PySCF, 4 runs (13 to 14 atoms): 199 to 1,344 s each on 16 vCPUs (AMD EPYC, Intel Xeon).", "CCSD(T) of a molecule or a capped cluster in a triple-zeta basis, with MP2 in a quadruple-zeta one, in PySCF, 3 runs (1 to 9 atoms): 4 to 71 s each on 8 vCPUs (AMD EPYC)."]}